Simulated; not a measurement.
{"formula": "NbW6Mo5", "space_group": "Immm", "property": "orbital make-up of the electronic states", "method": {"name": "r²SCAN, with Löwdin's projections of the states", "program": "our DFT code", "known_error": "In our tests on 61 crystals, our DFT code and VASP agreed within 0.05 eV on a centre and 1 point on a share nine times in ten, but another choice of orbitals often changes a share by 10 to 60% of itself, and typically moves a centre by 0.1 eV, or by 0.3 for an early metal's d and 0.7 for a metal's p."}, "notes": ["Our DFT code projects the states on free atoms' orbitals, made orthogonal by Löwdin's method, and our own script averages over energy, so counts and shares are approximate.", "A shell's centre is the mean energy of the middle 80% of its filled states, over all its element's atoms, and its marks are the means around their 10% and 90% points. Its count includes its share of the bonds, so a formally empty shell has one too.", "Energies are from the Fermi level, and states are counted down to −17 eV. A shell may have gaps between its marks, so its centre is a mean and needn't be a level. Weight in a distant band can pull a mark far out, and the centre too.", "Densities of states are of both spins, and are converged to about 5%, except beside narrow peaks and in dips. Those at the Fermi level are averaged over about 0.1 eV, so beside a steep edge they take in its tail.", "The rest of the states lies in shells that aren't named, such as most elements' outer s, or in no orbital, as between the atoms. Most metals' empty p shells aren't projected on, so their neighbours' counts and shares take in part of that weight.", "These states are calculated without spin–orbit coupling, which would split W 5d."], "values": {"filled_shells": {"Nb 4d": {"electrons_per_atom": 4.3, "centre_eV": -2.74, "lower_mark_eV": -5.0, "upper_mark_eV": -1.0}, "W 5d": {"electrons_per_atom": 4.8, "centre_eV": -2.94, "lower_mark_eV": -4.9, "upper_mark_eV": -1.2}, "Mo 4d": {"electrons_per_atom": 5.2, "centre_eV": -2.99, "lower_mark_eV": -5.1, "upper_mark_eV": -1.1}}, "states_at_the_fermi_level_per_eV_per_atom": 0.41, "mean_states_per_eV_per_atom_in_ranges_from_the_fermi_level": {"−1.5 to 0 eV": 0.61, "−0.3 to 0 eV": 0.4, "0 to 0.3 eV": 0.44, "0 to 1.5 eV": 0.7}, "shares_at_the_fermi_level_percent": {"Mo 4d": 42, "W 5d": 37, "Nb 4d": 7, "the rest": 15}, "states_at_the_fermi_level_per_eV_per_atom_of_its_element": {"Nb 4d": 0.32, "W 5d": 0.3, "Mo 4d": 0.41}}, "structure": {"cell": {"a": 4.485, "b": 6.337, "c": 13.453}, "sites": [["Nb", "2a", 0, 0, 0], ["W", "4h", 0, 0.2475, 0.5], ["W", "8l", 0, 0.2512, 0.1678], ["Mo", "2d", 0.5, 0, 0.5], ["Mo", "4i", 0, 0, 0.3333], ["Mo", "4j", 0.5, 0, 0.1676]], "relaxed_in": "r²SCAN", "starting_structure": "a calculated one from the Alexandria database"}, "ground_state": {"method": "r²SCAN", "program": "our DFT code", "energy_above_hull_meV_per_atom": 19, "magnetic_order": "none"}, "notes_on_the_results": {"notes": ["Within 1.5 eV of the Fermi level the density of states, per eV and atom and averaged over about 0.1 eV, is highest (1.32) at the lower end of that range. Within 1.5 eV of the Fermi level it is lowest (0.39) at −0.10 eV."]}, "run_times": {"this_property": ["Our DFT code, r²SCAN single point with density of states (12 atoms, 8×8×8 k-mesh, 16×16×16 k-mesh for the density of states): 65 s on 16 vCPUs (AMD EPYC)."]}}